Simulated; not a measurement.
{"formula": "CoTa2O6", "space_group": "P4_2/mnm", "property": "electronic permittivity and Born charges", "method": {"name": "HSE06 perturbation theory, with the ions held, on the structure from r²SCAN+U (U = 2.3 eV on Co), in its magnetic order and averaged over that order's domains", "program": "dft", "known_error": "In our tests of HSE06 on 15 magnetic insulators, beside four in which it gave no value or didn't finish, the electronic permittivity was typically 6% from the measured one, and no crystal's mean error was much over 10%, except in two compounds of Eu, whose values were 20 and 51% too high."}, "notes": ["The indices and the reflectance, at normal incidence, hold well below the gap and above the vibrations, and the polarisability is by Clausius and Mossotti's relation. A single permittivity is a mean over directions, and the single index and the reflectance follow from the mean electronic permittivity. The principal indices are listed lowest first, and the birefringence is their spread.", "Tensors have x along a and y in the plane of a and b, and a Born tensor is that of the atom at its site's listed position, with a row for each direction of the field. An element's sites are numbered in the structure's order.", "The structure's stability wasn't tested in HSE06.", "The values leave out spin–orbit coupling.", "The remaining notes are on the crystal's structure and ground state.", "In our tests on oxides, the gap in r²SCAN with a U missed measured ones by 0.5 eV on average, and was about as often too wide as too narrow.", "r²SCAN+U can choose the wrong magnetic order, or give one to a crystal that really has none."], "caution": "Some of these results are doubtful; see the notes after them.", "structure": {"cell": {"a": 4.749, "c": 9.162}, "sites": [["Co", "2a", 0, 0, 0], ["Ta", "4e", 0, 0, 0.331], ["O", "4f", 0.3114, 0.3114, 0], ["O", "8j", 0.2954, 0.2954, 0.3231]], "relaxed_in": "r²SCAN+U (U = 2.3 eV on Co)", "starting_structure": "a measured one from the Crystallography Open Database"}, "values": {"electronic_permittivity": 4.81, "refractive_index": 2.19, "principal_refractive_indices": [2.166, 2.166, 2.246], "birefringence": 0.08, "reflectance_below_the_gap": 0.14, "electronic_polarisability_Å3_per_formula_unit": 13.8, "electronic_permittivity_tensor": [[4.69, 0, 0], [0, 4.69, 0], [0, 0, 5.05]], "born_charges_e": [{"site": "Co", "mean": 2.36, "tensor": [[2.4, 0.44, 0], [0.44, 2.4, 0], [0, 0, 2.29]]}, {"site": "Ta", "mean": 7.23, "tensor": [[6.97, 0.8, 0], [0.8, 6.97, 0], [0, 0, 7.75]]}, {"site": "O1", "mean": -2.67, "tensor": [[-2.07, -0.82, 0], [-0.82, -2.07, 0], [0, 0, -3.88]]}, {"site": "O2", "mean": -2.87, "tensor": [[-3.05, -1.75, 0.79], [-1.75, -3.05, 0.79], [0.64, 0.64, -2.51]]}]}, "ground_state": {"method": "r²SCAN+U", "program": "dft", "energy_above_hull_meV_per_atom": 0, "magnetic_order": "antiferromagnetic"}, "notes_on_the_results": {"notes": ["The field's k-mesh was a little too coarse. So HSE06's response is corrected by half of the change that PBEsol+U shows from that mesh to a converged one, since HSE06's electronic permittivity changed by about that share in our tests. Uncorrected, the mean electronic permittivity is 4.79."]}, "run_times": {"this_property": ["HSE06 single point (36 atoms, 12 k-points, spin-polarised): 7.4 min on 16 vCPUs (AMD EPYC).", "HSE06 DFPT permittivity and Born charges with their ground state (36 atoms, 12 k-points, spin-polarised): 58 min on 32 vCPUs (AMD EPYC).", "PBEsol+U single point, 2 runs (36 atoms, 24 k-points, spin-polarised): 26 to 38 s each on 4 vCPUs (AMD EPYC).", "PBEsol+U single point (36 atoms, 90 k-points, spin-polarised): 23 s on 16 vCPUs (AMD EPYC).", "PBEsol+U search for the lowest filling of the orbitals (36 atoms, 12 k-points, spin-polarised, light settings): 2.7 min on 4 vCPUs (AMD EPYC).", "PBEsol+U single point with band energies, 3 runs (36 atoms, 90 k-points, spin-polarised): from 26 s (bands at 19 k-points) to 41 s (bands at 55 k-points) on 16 vCPUs (AMD EPYC), summing to 94 s.", "PBEsol+U DFPT permittivity and Born charges with their ground state, 2 runs (36 atoms, spin-polarised): 2.1 min (12 k-points) and 5.3 min (32 k-points, 32-point k-mesh for the field's response in a reduced basis) on 16 vCPUs (AMD EPYC).", "Together these used 35 vCPU-hours."]}}